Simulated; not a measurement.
{"formula": "La4InBiO", "space_group": "Cmcm", "property": "orbital make-up of the electronic states", "method": {"name": "r²SCAN+rVV10, with Löwdin's projections of the states", "program": "our DFT code", "known_error": "In our tests on 61 crystals, our DFT code and VASP agreed within 0.05 eV on a centre and 1 point on a share nine times in ten, but another choice of orbitals often changes a share by 10 to 60% of itself, and typically moves a centre by 0.1 eV, or by 0.3 for an early metal's d and 0.7 for a metal's p."}, "notes": ["Our DFT code projects the states on free atoms' orbitals, made orthogonal by Löwdin's method, and our own script averages over energy, so counts and shares are approximate.", "A shell's centre is the mean energy of the middle 80% of its filled states, over all its element's atoms, and its marks are the means around their 10% and 90% points. Its count includes its share of the bonds, so a formally empty shell has one too.", "What a shell has below the lowest energy that is counted, as in the 2s bands of N, O and F, is left out, so its count can be short.", "Energies are from the Fermi level, and states are counted down to −12 eV, or −17 for In 5s and Bi 6s. A shell may have gaps between its marks, so its centre is a mean and needn't be a level. Weight in a distant band can pull a mark far out, and the centre too.", "Densities of states are of both spins, and are converged to about 5%, except beside narrow peaks and in dips. Those at the Fermi level are averaged over about 0.1 eV, so beside a steep edge they take in its tail.", "The rest of the states lies in shells that aren't named, such as most elements' outer s, or in no orbital, as between the atoms. Most metals' empty p shells aren't projected on, so their neighbours' counts and shares take in part of that weight.", "The d shell of La is wide enough to take in part of the neighbours' states, so its weight in the filled states and at the Fermi level can be too high.", "The f shell of La is empty in the free atom, so its count is mixed in from other states, and its weight in the filled states and at the Fermi level depends much on the projection.", "These states are calculated without spin–orbit coupling, which would split Bi 6p and In 5p.", "The remaining notes are on the crystal's structure and ground state.", "r²SCAN+rVV10 can give a metal moments that are too large, or that the real one lacks, and can choose the wrong order."], "structure": {"cell": {"a": 6.798, "b": 18.253, "c": 6.735}, "sites": [["La", "4c", 0, 0.0631, 0.25], ["La", "4c", 0, 0.4213, 0.25], ["La", "8d", 0.25, 0.25, 0], ["In", "4c", 0, 0.8846, 0.25], ["Bi", "4c", 0, 0.6116, 0.25], ["O", "4c", 0, 0.2923, 0.25]], "relaxed_in": "r²SCAN+rVV10", "starting_structure": "a calculated one from the Alexandria database"}, "values": {"filled_shells": {"La 5d": {"electrons_per_atom": 1.9, "centre_eV": -1.91, "lower_mark_eV": -5.6, "upper_mark_eV": -0.3}, "La 4f": {"electrons_per_atom": 0.1, "centre_eV": -2.08, "lower_mark_eV": -5.2, "upper_mark_eV": -0.2}, "In 5s": {"electrons_per_atom": 1.2, "centre_eV": -5.26, "lower_mark_eV": -5.7, "upper_mark_eV": -4.2}, "In 5p": {"electrons_per_atom": 2.3, "centre_eV": -1.08, "lower_mark_eV": -2.2, "upper_mark_eV": -0.4}, "Bi 6s": {"electrons_per_atom": 1.6, "centre_eV": -10.88, "lower_mark_eV": -11.1, "upper_mark_eV": -10.7}, "Bi 6p": {"electrons_per_atom": 3.7, "centre_eV": -2.45, "lower_mark_eV": -3.1, "upper_mark_eV": -1.6}, "O 2p": {"electrons_per_atom": 4.7, "centre_eV": -5.16, "lower_mark_eV": -5.9, "upper_mark_eV": -4.3}}, "states_at_the_fermi_level_per_eV_per_atom": 0.7, "mean_states_per_eV_per_atom_in_ranges_from_the_fermi_level": {"−1.5 to 0 eV": 0.68, "−0.3 to 0 eV": 0.6, "0 to 0.3 eV": 0.81, "0 to 1.5 eV": 1.04}, "shares_at_the_fermi_level_percent": {"La 5d": 71, "In 5p": 12, "La 4f": 9, "Bi 6p": 2, "O 2p": 1, "the rest": 5}, "states_at_the_fermi_level_per_eV_per_atom_of_its_element": {"La 5d": 0.86, "La 4f": 0.11, "In 5s": 0.017, "In 5p": 0.58, "Bi 6s": 0.007, "Bi 6p": 0.084, "O 2p": 0.054}}, "ground_state": {"method": "r²SCAN+rVV10", "program": "our DFT code", "energy_above_hull_meV_per_atom": 81, "magnetic_order": "ferromagnetic"}, "notes_on_the_results": {"notes": ["Within 1.5 eV of the Fermi level the density of states, per eV and atom and averaged over about 0.1 eV, is highest (2.46) at the upper end of that range. Within 1.5 eV of the Fermi level it is lowest (0.58) at −0.20 eV."]}, "run_times": {"this_property": ["Our DFT code, r²SCAN+rVV10 single point with density of states (14 atoms, 6×6×6 k-mesh, 1,210-point k-mesh for the density of states, spin-polarised): 5.2 min on 16 vCPUs (Intel Xeon)."]}}